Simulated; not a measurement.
{"formula": "Tl2Pu2Br7", "space_group": "Cmmm", "property": "relaxed structure and formation energy", "method": {"name": "r²SCAN+rVV10", "program": "dft", "known_error": "On compounds of Pa to Cm in our tests, with or without rVV10, it missed over 50 measured formation enthalpies by 0.07 to 0.08 eV per atom and 147 volumes by 2.2% on average."}, "notes": ["A learned potential took the relaxation's first steps, and DFT finished it. No distortion of lower symmetry was looked for, except any that an order of spins or orbitals brings, so the crystal may be unstable against one.", "The values with spin–orbit coupling rest on a further run, with no atom moved and the spins started along c. All the others leave it out. With Pa to Cm we haven't tested the coupling's effect on the formation energy against measurement, and it can differ much between functionals and between programs.", "The hull is built from a list of measured and predicted phases of these elements, in the same method. Most of those were relaxed by a learned potential and then loosely by DFT, which in a few left the potential's cell as it was.", "In our tests the cohesive energies of Th to Cm missed by up to 1 eV per atom.", "Without spin–orbit coupling, which lowers free atoms of Tl, Pb, Bi and Po, the cohesive energy is too high.", "The density takes Pu's mass number as 244.", "A label such as Br1 counts that element's sites, in the structure's order.", "Our list of phases has no other structure of this formula, so none was compared.", "A partly filled 5f shell has several states in r²SCAN, and a calculation can end in one that is up to 0.1 eV per atom above the lowest, with another gap and another ranking of the magnetic orders. In our tests, r²SCAN's volumes for metals with moments on plutonium ran from 6% too small to 10% too large.", "The moments on plutonium are the spins alone, without the orbital moment, which opposes the spin and is usually as large or larger. The real moments on plutonium, and their order, may be quite different, and in many such metals they vanish. With five 5f electrons plutonium's real moment is about 1 μB at most, and with six it is zero, so a larger spin here doesn't mean a larger real moment.", "Plutonium has no stable isotope, so this crystal is radioactive.", "Without a U, r²SCAN+rVV10 can turn an insulating oxide or halide with moments into a metal.", "r²SCAN+rVV10 can give a metal moments that are too large, or that the real one lacks, and can choose the wrong order."], "caution": "Some of these results are doubtful; see the notes after them.", "structure": {"cell": {"a": 9.105, "b": 11.11, "c": 7.438}, "sites": [["Tl", "4g", 0.2845, 0, 0], ["Pu", "4j", 0, 0.2211, 0.5], ["Br", "2c", 0.5, 0, 0.5], ["Br", "4k", 0, 0, 0.2596], ["Br", "8m", 0.25, 0.25, 0.2463]], "relaxed_in": "r²SCAN+rVV10", "before_relaxation": {"source": "a calculated one from the Alexandria database", "space_group": "Cmmm", "cell": {"a": 9.294, "b": 11.14, "c": 7.661}, "sites": [["Tl", "4g", 0.2721, 0, 0], ["Pu", "4j", 0, 0.2233, 0.5], ["Br", "2c", 0.5, 0, 0.5], ["Br", "4k", 0, 0, 0.2678], ["Br", "8m", 0.25, 0.25, 0.2546]]}}, "values": {"formation_energy_eV_per_atom": -1.562, "energy_above_hull_meV_per_atom": 43, "cohesive_energy_eV_per_atom": 3.61, "band_gap_eV": 0.0, "states_at_fermi_level_per_eV_per_atom": 0.74, "unenhanced_sommerfeld_coefficient_mJ_per_K2_per_mol_of_atoms": 1.74, "density_g_per_cm3": 6.43, "volume_Å3_per_atom": 34.2, "magnetic_order": "ferromagnetic", "kind_of_order_is_decided_in_this_method": false, "net_moment_μB_per_formula_unit": 11.0, "formation_energy_with_spin_orbit_eV_per_atom": -1.487, "band_gap_with_spin_orbit_eV": 0.0, "states_at_fermi_level_with_spin_orbit_per_eV_per_atom": 0.85, "dimensions_of_bonding": 3, "is_polar": false, "nearest_neighbours_Å": {"Pu–Br": 2.97, "Tl–Br": 3.23}, "neighbours": {"Tl": "6 Br (2 at 3.23 and 4 at 3.34 Å)", "Pu": "7 Br (4 at 2.97, 2 at 3.04 and 1 at 3.10 Å)", "Br1": "2 Pu at 3.10 Å (180° apart)", "Br2": "2 Pu at 3.04 Å and 2 Tl at 3.23 Å", "Br3": "2 Pu at 2.97 Å (101° apart) and 2 Tl at 3.34 Å"}, "shortest_distances_of_other_pairs_Å": {"Tl–Tl": 3.92}, "lowest_mixture_of_other_formulas": [{"formula": "Tl2PuBr5", "space_group": "Pnma", "share_of_atoms": 0.582, "formation_energy_eV_per_atom": -1.49, "structure_is_from": "Alexandria"}, {"formula": "Pu2Br5", "space_group": "P2_1/m", "share_of_atoms": 0.382, "formation_energy_eV_per_atom": -1.935, "structure_is_by_analogy": true}, {"formula": "Tl", "share_of_atoms": 0.036}], "energy_above_that_mixture_meV_per_atom": 43}, "notes_on_the_results": {"notes": ["The states at the Fermi level are averaged over about 0.1 eV. Its bands overlap so little that this average may be what gives it most of them, so they and the Sommerfeld coefficient are only rough.", "Through its 6 Br, Tl shares edges with 3 Tl and 4 Pu, and corners with 4 Pu. Through its 7 Br, Pu shares edges with 4 Tl and 3 Pu, and corners with 4 Tl and 1 Pu.", "The formation energy is relative to hcp Tl, distorted δ-Pu (not its usual form, antiferromagnetic in r²SCAN+rVV10, unlike the real metal) and solid Br₂.", "The magnetic order is undecided, since the lowest states are too close to rank with confidence.", "Any gap is under 0.05 eV, as the valence and conduction bands touch or nearly do. DFT can miss strong correlation in the 5f bands of plutonium, so the real states at the Fermi level may be quite different."]}, "run_times": {"relaxation_and_ground_state": ["The learned potential PET-OMat, first guess at the structure, which DFT may not use (11 atoms): 6 s on 4 vCPUs (AMD EPYC).", "r²SCAN+rVV10 single point, 5 runs (11 atoms, spin-polarised): from 48 s to 92 s (both of those: 48 k-points, light settings) on 4 vCPUs (Intel Xeon), summing to 6.2 min.", "r²SCAN+rVV10 single point, 11 runs (spin-polarised, light settings): from 13 s (22 atoms, 32 k-points) to 1.7 min (44 atoms, 12 k-points) on 16 vCPUs, summing to 6.8 min.", "r²SCAN+rVV10 relaxation, 4 runs (spin-polarised): from 44 s (11 atoms, 240 k-points, 2 steps) to 6.5 min (22 atoms, 144 k-points, 2 steps) on 16 vCPUs, summing to 12 min.", "r²SCAN+rVV10 single point with band energies, 3 runs (11 atoms, 288 k-points, spin-polarised): from 63 s (bands at 7 k-points) to 1.8 min (bands at 125 k-points) on 16 vCPUs, summing to 4.2 min.", "r²SCAN+rVV10 single point with density of states (11 atoms, 48 k-points, 384-point k-mesh for the density of states, spin-polarised): 1.9 min on 16 vCPUs (Intel Xeon).", "r²SCAN+rVV10+SOC single point with density of states (11 atoms, 48 k-points, 384-point k-mesh for the density of states): 4.2 min on 16 vCPUs (Intel Xeon).", "Together these used 8.2 vCPU-hours."]}}